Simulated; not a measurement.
{"formula": "MgTiIrGa", "space_group": "F-43m", "property": "Seebeck coefficient against doping and temperature", "of": {"carriers": "holes"}, "method": {"name": "Boltzmann equation at a constant relaxation time, on HSE06's bands with spin–orbit coupling", "program": "The DFT code and BoltzTraP2 26.3.1", "known_error": "In our only tests with gaps over 1 eV in r²SCAN, on three oxides and TiCoSb, whose gaps reach 2.2 eV, it fell short of all 14 measured coefficients, typically by a third. Our tests had bands that were fitted to HSE06's levels at fewer k-points."}, "notes": ["In an intermetallic compound of a transition metal, HSE06 can make the gap far too wide.", "Each mass is that of one parabolic band with as many holes and the same conductivity or Seebeck coefficient.", "While one sign of carrier conducts, the coefficient depends on how the relaxation time changes with energy, and not on its length. The second set of values has scattering in proportion to the density of states, which in doped crystals missed measurements by more, nearly always falling short, and sometimes had the wrong sign.", "Doping only moves the Fermi level in the static crystal's bands, which is crude at 10²¹ per cm³. Phonon drag and polarons are left out, and whether the crystal can be so doped or so heated isn't calculated.", "The remaining notes are on the crystal's structure and ground state.", "In an intermetallic compound, boride, carbide or silicide of a transition metal, the gap in r²SCAN can be too wide as well as too narrow."], "structure": {"cell": {"a": 6.202}, "sites": [["Mg", "4a", 0, 0, 0], ["Ti", "4c", 0.25, 0.25, 0.25], ["Ir", "4b", 0.5, 0.5, 0.5], ["Ga", "4d", 0.75, 0.75, 0.75]], "relaxed_in": "r²SCAN", "starting_structure": "a calculated one from the Open Quantum Materials Database"}, "values": {"net_doping_per_cm3": [1e+18, 1e+19, 1e+20, 1e+21], "seebeck_coefficient_microvolt_per_K": {"300 K": [584, 387, 201, 83], "600 K": [706, 508, 315, 160], "900 K": [783, 590, 394, 217]}, "seebeck_coefficient_with_scattering_by_density_of_states_microvolt_per_K": {"300 K": [525, 328, 144, 25], "600 K": [620, 422, 228, 70], "900 K": [684, 487, 292, 118]}, "conductivity_over_relaxation_time_1e18_per_ohm_m_s": {"300 K": [0.034, 0.34, 3.3, 27], "600 K": [0.029, 0.29, 2.9, 26], "900 K": [0.026, 0.26, 2.6, 24]}, "undoped_seebeck_coefficient_microvolt_per_K": {"900 K": 417}, "undoped_seebeck_coefficient_with_scattering_by_density_of_states_microvolt_per_K": {"900 K": 691}, "undoped_conductivity_over_relaxation_time_1e18_per_ohm_m_s": {"900 K": 0.0026}, "undoped_carriers_of_each_sign_per_cm3": {"900 K": 7.3e+16}, "fermi_level_below_the_valence_band_top_eV": {"300 K": [-0.11, -0.05, 0.02, 0.15], "600 K": [-0.29, -0.17, -0.04, 0.12], "900 K": [-0.49, -0.31, -0.13, 0.07]}, "conductivity_mass_in_electron_masses": {"300 K": [0.83, 0.84, 0.86, 1.0], "600 K": [0.96, 0.96, 0.98, 1.1], "900 K": [1.1, 1.1, 1.1, 1.2]}, "seebeck_mass_in_electron_masses": {"300 K": [2.0, 2.0, 2.1, 2.9], "600 K": [2.6, 2.6, 2.7, 3.3], "900 K": [3.3, 3.3, 3.3, 3.7]}, "highest_power_factor_over_relaxation_time_1e10_W_per_m_K2_s": {"300 K": 19, "600 K": 66, "900 K": 110}, "doping_at_that_power_factor_per_cm3": {"300 K": 1e+21, "600 K": 1e+21, "900 K": 1e+21}, "seebeck_coefficient_at_that_power_factor_microvolt_per_K": {"300 K": 83, "600 K": 160, "900 K": 217}, "with_a_coefficient_of_at_least_100_microvolt_per_K": {"highest_power_factor_over_relaxation_time_1e10_W_per_m_K2_s": {"300 K": 16}, "doping_at_that_power_factor_per_cm3": {"300 K": 6e+20}, "seebeck_coefficient_at_that_power_factor_microvolt_per_K": {"300 K": 100}}, "gap_of_these_bands_eV": 1.49}, "ground_state": {"method": "r²SCAN", "program": "dft", "energy_above_hull_meV_per_atom": 18, "magnetic_order": "none"}, "notes_on_the_results": {"notes": ["HSE06's levels were calculated at every k-point. A rough fit to them, from r²SCAN's bands, served only to choose the first of those k-points.", "The bands have a gap of 1.49 eV, against a gap of 1.17 eV in r²SCAN with spin–orbit coupling.", "Within 0.3 eV of their top, the valence bands have maxima at L (4 valleys) and at L (4 valleys, 0.15 eV lower). Valleys with a barrier of under 15 meV between them count as one. Where two bands cross, the interpolation can make the crossing look like a valley.", "The sums count the calculated bands' states within 1.2 eV of the band edges, with BoltzTraP2's limit on the Fermi function's argument (fd._FD_XMAX) set to 60. For the second set, our script finds the mean squared velocity at each energy in bins of 0.005 meV, on up to eight randomly shifted k-meshes.", "BoltzTraP2 interpolated the bands from 143 k-points that symmetry leaves distinct, and misses further points near the edges by about 2 meV. As a check, the sums were repeated with those further points in the interpolation, with other random shifts. That changes the given tables of Seebeck coefficients and conductivities by 1% or less, with a coefficient's size taken as at least 86 μV/K and at most 500.", "The undoped values hang on the gap, and the coefficient above all on the assumption that electrons and holes have the same relaxation time. At 900 K they hold only for a perfect crystal, since a real one's defects can outnumber so few carriers. At 300 and 600 K so few carriers cross the gap that they aren't given.", "The highest power factor is sought among the dopings of 10¹⁷ to 10²¹ per cm³ that give the coefficient the carriers' own sign, and leave the Fermi level within 0.5 eV of the gap. At 300, 600 and 900 K it is still rising at one of those limits. At 300 K its coefficient is under 100 μV/K in size, so the carriers' own conduction of heat would leave a poor thermoelectric."]}, "run_times": {"this_property": ["r²SCAN+SOC single point with band energies, 6 runs (4 atoms, 6×6×6 k-mesh): from 8 s (bands at 3 k-points) to 23 s (bands at 146 k-points) on 4 vCPUs (AMD EPYC), summing to 77 s.", "Gaussian-process model of a hybrid's correction to the bands, 5 runs: 1 to 3 s each on 4 vCPUs (AMD EPYC), summing to 10 s.", "HSE06+SOC single point with band energies, 4 runs (4 atoms, 5×5×5 k-mesh, light settings): from 23 s to 41 s (both of those: bands at 20 k-points) on 16 vCPUs (AMD EPYC), summing to 2.1 min.", "HSE06+SOC single point with band energies, 2 runs (4 atoms, 5×5×5 k-mesh, light settings): 2.2 min (bands at 13 k-points) and 9.5 min (bands at 200 k-points) on 16 vCPUs (Intel Xeon).", "BoltzTraP2, band interpolation and Boltzmann transport, 2 runs (4 atoms, 14 bands): 25 s (183 irreducible k-points) and 27 s (143 irreducible k-points) on 4 vCPUs (Intel Xeon).", "BoltzTraP2, band interpolation and search for valleys (4 atoms, 14 bands, 143 irreducible k-points): 4 s on 4 vCPUs (Intel Xeon).", "Together these used 3.9 vCPU-hours."]}}